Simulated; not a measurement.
{"formula": "Li3TaO4", "space_group": "Pmn2_1", "property": "piezoelectric response", "method": {"name": "r²SCAN, from the Berry phases and stresses of strained cells, the Born charges and the vibrations at Γ, at 0 K", "program": "dft", "known_error": "In our tests of r²SCAN on three crystals like wurtzite, d₃₃ was 2 to 20% from the measured one, and a soft crystal's coefficients, or those whose electrons' and atoms' parts largely cancel, can be much further off."}, "notes": ["The coefficients are the independent ones of one domain, in Voigt's notation, with x along a and y in the plane of a and b. e is for a held strain, and d for a free crystal. Both change sign in the inverted crystal.", "The values leave out spin–orbit coupling.", "The remaining notes are on the crystal's structure and ground state.", "In a wide-gap oxide of Ti, V, Nb, Ta, Mo or W, the gap in r²SCAN is typically 0 to 15% below the measured edge of absorption, by our tests."], "caution": "The crystal's structure or ground state is in some doubt; see the notes after the results.", "values": {"largest_longitudinal_e_C_per_m2": 1.28, "largest_longitudinal_d_pC_per_N": 43.9, "largest_shear_d_pC_per_N": 45.9, "size_of_hydrostatic_d_pC_per_N": 14.2, "largest_longitudinal_g_mV_m_per_N": 350, "largest_thickness_coupling_k2_percent": 29.6, "largest_shear_thickness_coupling_k2_percent": 33.4, "largest_clamped_film_e31f_C_per_m2": 1.34, "largest_harvesting_figure_GPa": 20.6, "e_C_per_m2": {"e15": -0.15, "e24": -0.16, "e31": -0.3, "e32": -0.25, "e33": 1.28}, "d_pC_per_N": {"d15": -3.2, "d24": -4.1, "d31": -15.0, "d32": -14.7, "d33": 43.9}, "elastic_constants_GPa": {"C11": 123, "C12": 49.8, "C13": 51.8, "C22": 116, "C23": 50.2, "C33": 63.7, "C44": 39.2, "C55": 45.7, "C66": 33.6}}, "structure": {"cell": {"a": 6.51, "b": 5.605, "c": 4.895}, "sites": [["Li", "2a", 0, 0.187, 0], ["Li", "4b", 0.2456, 0.3397, 0.4984], ["Ta", "2a", 0, 0.8366, 0.5053], ["O", "2a", 0, 0.1542, 0.3977], ["O", "2a", 0, 0.8344, 0.8848], ["O", "4b", 0.2355, 0.6758, 0.3968]], "relaxed_in": "r²SCAN", "starting_structure": "a calculated one from the Alexandria database"}, "ground_state": {"method": "r²SCAN", "program": "dft", "energy_above_hull_meV_per_atom": 42, "magnetic_order": "none"}, "notes_on_the_results": {"notes": ["The longitudinal e is largest in size along c, at +1.28 C/m². Of that, −0.40 comes from the electrons with the atoms held, and +1.68 from the atoms' shifts, to which the vibration at 707 cm⁻¹ (90% O, by kinetic energy) gives +0.99.", "A plate's most nearly longitudinal thickness vibration has a coupling k² of up to 29.6%, with the plate's normal along c. Along it, the static permittivity with the cell held is 6.9, and the stiffness against stretching is 64 GPa. A shear thickness vibration's k² is up to 33.4%, with the normal along (x, y, z) = (0.55, 0.00, 0.84). Its motion is along (x, y, z) = (0.71, 0.00, −0.70), with an e of 0.74 C/m² in size and a stiffness at zero field of 18.9 GPa. The static permittivity along that normal is 6.6.", "In a film that its substrate holds in the plane, the transverse coefficient e₃₁,f, which is the charge on its faces for a stretch in the plane, is up to 1.34 C/m² in size, with the film's normal along c. With that normal, e₃₁,f is −1.34 C/m² for a stretch along (x, y, z) = (1.00, 0.00, 0.00), against −1.26 for one across that. Of the −1.34, +0.57 comes from the electrons with the atoms held, and −1.91 from the atoms' shifts, to which the vibration at 707 cm⁻¹ (90% O, by kinetic energy) gives −1.01. The harvesting figure e₃₁,f²/ε is up to 20.6 GPa, with the normal along c, where the film's relative permittivity is 9.8.", "In size, the largest longitudinal d is 43.9 pC/N, along c. The largest voltage coefficient g of a plate with electrodes on its faces, which is d over the free crystal's permittivity, both along its normal, is 350 mV m/N, along c. The largest shear coefficient of any cut is 45.9 pC/N in size, with the field along (x, y, z) = (0.57, 0.00, 0.82), and the shear in a plane that contains the field. The hydrostatic coefficient, which is the polarisation that an equal pressure on all sides gives, is 14.2 pC/N in size. For a field along the polar axis, in whichever sense gives the larger result, the least of the three principal strain coefficients is −15.0 pC/N.", "The remaining notes are on the crystal's structure and ground state.", "The crystal lies 42 meV per atom above another structure of this formula, a measured one (COD 2202041) in space group C2/c."]}, "run_times": {"this_property": ["r²SCAN DFPT Γ-point phonons, permittivity and Born charges with their ground state (16 atoms, 48 k-points, further k-points of its own for the field's response): 25 s on 16 vCPUs (Intel Xeon).", "r²SCAN single point with Berry-phase polarisation, 7 runs (16 atoms, 100 k-points): 14 to 19 s each on 4 vCPUs (Intel Xeon), summing to 1.9 min.", "Together these used 14 vCPU-minutes."]}}